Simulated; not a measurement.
{"formula": "HfTaMn", "space_group": "Imma", "property": "magnetic ground state among collinear orders", "method": {"name": "r²SCAN", "program": "dft", "known_error": "On metals of V to Ni other than oxides and halides in our tests, it told rightly whether a magnet has a net moment or is an antiferromagnet in 82 of 96, made strong magnets' net moments 14% too large on average, and gave moments to 13 of 22 that have no magnetic order. Its competing phases and elements may have used any of our builds. Put on one zero, their energies agreed within 0.13 meV per atom in nine of ten, but about one magnetic run in fifty ended in another state."}, "notes": ["The moments are spins alone, and a site's is that within a sphere whose radius is about 0.4 of its atom's shortest bond.", "The values with spin–orbit coupling rest on a further run, with no atom moved and the spins started along c. All the others leave it out.", "Moments that are too large can reverse the polarisation's sign, as they do in iron.", "In our tests r²SCAN made most magnetic metals' net moments too large, a few by over half. A weak moment can be several times too large, and even a large one may not be real."], "caution": "Some of these results are doubtful; see the notes after them.", "values": {"magnetic_order": "ferromagnetic", "kind_of_order_is_decided_in_this_method": false, "net_moment_μB_per_formula_unit": 0.67, "magnetisation_T": 0.15, "site_moments_μB": {"Hf": -0.39, "Ta": -0.42, "Mn": 2.09}, "spin_polarisation_at_fermi_level_percent": -12, "with_spin_orbit": {"sizes_of_spin_moments_μB": {"Hf": 0.38, "Ta": 0.41, "Mn": 2.1}, "net_spin_moment_μB_per_formula_unit": 0.71}, "without_it_on_the_same_k_points": {"sizes_of_spin_moments_μB": {"Hf": 0.38, "Ta": 0.41, "Mn": 2.1}, "net_spin_moment_μB_per_formula_unit": 0.69}, "list_of_orders": [{"order": "parallel spins", "energy_meV_per_magnetic_atom": 0}, {"order": "spins opposed in none of the Mn–Mn pairs at 2.66 Å, half at 4.50 Å and none at 5.47 Å", "energy_meV_per_magnetic_atom": 4.8}, {"order": "spins opposed in none of the Mn–Mn pairs at 2.66 Å, all at 4.50 Å and none at 5.47 Å", "energy_meV_per_magnetic_atom": 29}, {"order": "spins opposed in half of the Mn–Mn pairs at 2.66 Å, half at 4.50 Å and none at 5.47 Å", "energy_meV_per_magnetic_atom": 43}, {"order": "spins opposed in all of the Mn–Mn pairs at 2.66 Å, none at 4.50 Å and none at 5.47 Å", "energy_meV_per_magnetic_atom": 69}]}, "structure": {"cell": {"a": 5.321, "b": 5.465, "c": 7.144}, "sites": [["Hf", "4e", 0, 0.25, 0.6183], ["Ta", "4a", 0, 0, 0], ["Mn", "4c", 0.25, 0.25, 0.25]], "relaxed_in": "r²SCAN", "starting_structure": "a calculated one from the Alexandria database"}, "ground_state": {"method": "r²SCAN", "program": "dft", "energy_above_hull_meV_per_atom": 38}, "notes_on_the_results": {"notes": ["By their coarse meshes of k-points, the list's energies can be several meV off.", "The polarisation is averaged over about 0.1 eV, and is negative since it favours the minority spin.", "The magnetic order is undecided, since the lowest states are too close to rank with confidence. One of them has opposed spins and no net moment, and the values are for another. The opposed moments on Hf and Ta are too small to count in the order's name, and over 0.5 μB they would make it ferrimagnetic.", "This is the lowest state found from 17 collinear starts. The list's distances and energies, per Mn, are from rougher runs with fewer k-points, on the structure relaxed from parallel spins. With the two compared states relaxed and with the full k-points, the best other state (spins opposed in all of the pairs at 2.66 Å, none at 4.50 Å and none at 5.47 Å) lies 2.2 meV per Mn higher. The list leaves out further states, from +43 up.", "The best other state, which lay at +69 meV per Mn in the rougher runs, has relaxed into a structure that differs from the ground state's by a strain of up to 5.2% and shifts of up to 0.04 Å. A start with parallel spins that is relaxed from there reaches no clearly lower form."]}}